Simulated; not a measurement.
{"formula": "Ca2Mg2Al15", "space_group": "R-3m", "property": "relaxed structure and formation energy", "method": {"name": "r²SCAN", "program": "dft", "known_error": "On alloys and other crystals with few anions or none in our tests, it missed measured formation enthalpies by 0.05 eV per atom and volumes by 1.5% on average. Its competing phases and elements may have used one too. Put on one zero, their energies agreed within 0.13 meV per atom in nine of ten, but about one magnetic run in fifty ended in another state."}, "notes": ["A learned potential took the relaxation's first steps, and DFT finished it. No distortion of lower symmetry was looked for, except any that an order of spins or orbitals brings, so the crystal may be unstable against one.", "The hull is built from a list of measured and predicted phases of these elements, in the same method. Most of those were relaxed by a learned potential and then loosely by DFT, which in a few left the potential's cell as it was.", "The states at the Fermi level are averaged over about 0.1 eV.", "A label such as Al1 counts that element's sites, in the structure's order.", "The formation energy is relative to fcc Ca, hcp Mg and fcc Al.", "Our list of phases has no other structure of this formula, so none was compared."], "structure": {"cell": {"a": 9.455, "c": 13.856}, "sites": [["Ca", "6c", 0, 0, 0.3496], ["Mg", "6c", 0, 0, 0.1034], ["Al", "9d", 0.5, 0, 0.5], ["Al", "18f", 0.2948, 0, 0], ["Al", "18h", 0.1645, 0.8355, 0.4849]], "relaxed_in": "r²SCAN", "before_relaxation": {"source": "a calculated one from the Alexandria database", "space_group": "R-3m", "cell": {"a": 9.496, "c": 14.046}, "sites": [["Ca", "6c", 0, 0, 0.3519], ["Mg", "6c", 0, 0, 0.1032], ["Al", "9d", 0.5, 0, 0.5], ["Al", "18f", 0.2949, 0, 0], ["Al", "18h", 0.1643, 0.8357, 0.4839]]}}, "values": {"formation_energy_eV_per_atom": -0.099, "energy_above_hull_meV_per_atom": 19, "cohesive_energy_eV_per_atom": 3.33, "band_gap_eV": 0.0, "states_at_fermi_level_per_eV_per_atom": 0.35, "unenhanced_sommerfeld_coefficient_mJ_per_K2_per_mol_of_atoms": 0.83, "density_g_per_cm3": 2.48, "volume_Å3_per_atom": 18.82, "magnetic_order": "none", "dimensions_of_bonding": 3, "is_polar": false, "nearest_neighbours_Å": {"Al–Al": 2.72, "Mg–Al": 2.87, "Ca–Al": 3.28}, "neighbours": {"Ca": "18 Al at 3.28 to 3.72 Å and 1 Mg at 3.41 Å", "Mg": "12 Al (3 at 2.87, 3 at 2.97 and 6 at 3.13 Å), 1 Mg at 2.87 Å and 1 Ca at 3.41 Å", "Al1": "8 Al (4 at 2.72 and 4 at 2.76 Å), 2 Mg at 2.87 Å and 2 Ca at 3.72 Å [icosahedron]", "Al2": "8 Al at 2.72 to 2.90 Å, 2 Mg at 3.13 Å and 2 Ca at 3.36 Å [distorted icosahedron]", "Al3": "8 Al at 2.73 to 2.90 Å, 1 Mg at 2.97 Å and 3 Ca (1 at 3.28, 1 at 3.54 and 1 at 3.61 Å) [distorted icosahedron]"}, "lowest_mixture_of_other_formulas": [{"formula": "Al", "share_of_atoms": 0.368}, {"formula": "CaAl2", "space_group": "Fd-3m", "share_of_atoms": 0.316, "formation_energy_eV_per_atom": -0.363, "structure_is_from": "the Materials Project"}, {"formula": "MgAl2", "space_group": "P6_3/mmc", "share_of_atoms": 0.316, "formation_energy_eV_per_atom": -0.012, "structure_is_from": "the Materials Project"}], "energy_above_that_mixture_meV_per_atom": 19}, "notes_on_the_results": {"notes": ["The relaxed crystal is itself among the listed phases, one from Alexandria.", "No moments survive from a start with parallel spins."]}, "run_times": {"relaxation_and_ground_state": ["The learned potential PET-MAD, first guess at the structure, which DFT may not use (19 atoms): 12 s on 4 vCPUs (AMD EPYC).", "r²SCAN single point, 2 runs (19 atoms): 10 s (108 k-points, light settings) and 21 s (32 k-points, spin-polarised) on 4 vCPUs (AMD EPYC).", "r²SCAN single point, 2 runs (19 atoms): 6 s (108 k-points, spin-polarised, light settings) and 16 s (7×7×7 k-mesh) on 16 vCPUs.", "r²SCAN relaxation, 2 runs (19 atoms): 9 s (112 k-points, 5 steps) and 15 s (7×7×7 k-mesh, 4 steps) on 16 vCPUs (AMD EPYC).", "r²SCAN single point with band energies (19 atoms, 175 k-points, bands at 101 k-points): 14 s on 16 vCPUs (AMD EPYC).", "Together these used 19 vCPU-minutes."]}}